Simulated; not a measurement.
{"formula": "Hf6RhSe2", "space_group": "P-62m", "property": "optical response and colour of a metal", "method": {"name": "r²SCAN", "program": "dft", "known_error": "In our tests on 21 metals, its reflectance near 633 nm missed the measured one by 4 percentage points in the median, but by 19 to 28 in copper, TiN and AuAl₂, and in an earlier test by 38 in VN."}, "notes": ["The spectrum is that of independent particles, without local fields or spin–orbit coupling. The free electrons' damping isn't calculated, but taken as 0.1 eV. The transitions between bands are smeared by 0.1 eV, and their lifetimes, which would smooth peaks and dips, are left out.", "A reflectance is a flat surface's at normal incidence, and the colour is that of its mirror reflection in daylight. They and ε are means over polarisations. The film is free-standing and has that mean ε, and the sunlight is AM1.5G. The sphere is far smaller than the wavelength, and a value for a range is a mean over photon energy.", "The lowest plasmon is taken as the first energy at which ε₁ rises through zero with an ε₂ under 2, or under 5 if that zero is sharp. The strongest peak of energy loss can lie far higher. Over 8 eV ε₁ often grazes zero, so the plasmon can be many eV wide, and another zero could have counted. Its energy hasn't been tested against measurement."], "values": {"unscreened_plasma_energy_of_free_electrons_eV": 3.58, "least_unscreened_plasma_energy_over_polarisations_eV": 1.72, "polarisation_of_plasmon_and_onset": "along c", "lowest_plasmon_eV": 19.75, "interband_onset_eV": null, "reflectance_percent": {"450 nm": 53, "550 nm": 55, "633 nm": 61, "650 nm": 62}, "permittivity_at_633_nm": {"ε1": -4.1, "ε2": 25}, "interband_ε2": {"0.5 eV": 51, "0.75 eV": 48, "1 eV": 39, "1.25 eV": 29, "1.5 eV": 35, "2 eV": 23, "3 eV": 15, "5 eV": 11}, "plasmonic_quality_−ε1/ε2_at_633_nm": 0.16, "colour_CIELAB": {"L*": 80, "a*": 1, "b*": 3, "C*": 3}, "sunlight_absorbed_by_an_opaque_piece_percent": 41, "daylight_through_a_10_nm_film_percent": 20, "width_of_hyperbolic_range_eV": 0.0, "absorption_of_a_small_sphere_in_water_um2_per_um3": {"400 to 700 nm": 14, "700 to 1350 nm": 3.7}, "mean_interband_ε2_from_800_to_2500_nm": 40}, "structure": {"cell": {"a": 7.518, "c": 3.538}, "sites": [["Hf", "3f", 0.4119, 0, 0], ["Hf", "3g", 0.7452, 0, 0.5], ["Rh", "1a", 0, 0, 0], ["Se", "2d", "1/3", "2/3", 0.5]], "relaxed_in": "r²SCAN", "starting_structure": "a guess, made by putting other elements into a structure that a learned potential had relaxed, and scaling its cell"}, "ground_state": {"method": "r²SCAN", "program": "dft", "energy_above_hull_meV_per_atom": 116, "magnetic_order": "none"}, "notes_on_the_results": {"notes": ["The free electrons' plasma energy is 3.58 eV (1.7 across c and 5.7 along c). The plasmon is given for light polarised along c, where the crystal conducts best. That polarisation's ε₁ first rises through zero at 1.17 eV, but with an ε₂ of 32 that is too damped to count as a plasmon. The lowest zero that is sharp, or has little loss, is the plasmon at 19.75 eV.", "Up to 8 eV, the mean ε₂ of the transitions between bands has a local peak of 36 at 1.6 eV. For light polarised along c, the ε₂ of the transitions between bands is already over 1 at 0.3 eV, the lowest energy that is looked at, so no onset is given. A clear window, in which it stays under 1 just above the plasmon, is looked for only where the plasmon lies under 5 eV.", "At 633 nm, depending on the polarisation, it reflects 59% across c and 63% along c, a contrast of 4 points.", "The absorption of a small sphere of it in water has no strong, clear peak between 0.5 and 5 eV, but rises to 46 μm² per μm³ by 5 eV. The sphere's plasmon needs ε₁ near −3.5 and a small ε₂.", "From 0.3 eV, the lowest energy that is looked at, to 1.16 eV, ε₁ is negative for one polarisation and positive for another, and that is the widest of several such stretches. But to count as hyperbolic it has to be larger in size than ε₂ in both, and no such range is 0.05 eV wide. Within that stretch it comes nearest at 0.44 eV, where ε is 47 + 56i across c and −118 + 73i along c."]}, "run_times": {"this_property": ["r²SCAN single point with independent-particle optics (9 atoms, 432 k-points, 190 bands, k·p interpolation between the k-points): 3.9 min on 4 vCPUs (Intel Xeon)."]}}